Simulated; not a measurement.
{"formula": "ZrO2", "space_group": "Fm-3m", "property": "Seebeck coefficient against doping and temperature", "of": {"carriers": "holes"}, "method": {"name": "Boltzmann equation at a constant relaxation time, on HSE06's bands with spin–orbit coupling, as our own script fitted them to its levels and r²SCAN's", "program": "The DFT code and BoltzTraP2 26.3.1"}, "notes": ["BoltzTraP2 interpolated the bands from 237 k-points that symmetry leaves distinct, and misses further points near the edges by about 1 meV.", "Each mass is that of one parabolic band with as many holes and the same conductivity or Seebeck coefficient.", "While one sign of carrier conducts, the coefficient depends on how the relaxation time changes with energy, and not on its length. The second set of values has scattering in proportion to the density of states, which in doped crystals missed measurements by more, nearly always falling short, and sometimes had the wrong sign.", "Doping only moves the Fermi level in the static crystal's bands, which is crude at 10²¹ per cm³. Phonon drag and polarons are left out, and whether the crystal can be so doped or so heated isn't calculated.", "The remaining notes are on the crystal's structure and ground state.", "A real form can lie above another if it is made at high pressure or temperature. DFT can also misrank two forms, as r²SCAN puts rutile above anatase, and hcp Co above bcc.", "The gap in r²SCAN is typically 20 to 30% too narrow, by our tests."], "caution": "Some of these results are doubtful; see the notes after them.", "structure": {"cell": {"a": 5.089}, "sites": [["Zr", "4a", 0, 0, 0], ["O", "8c", 0.25, 0.25, 0.25]], "relaxed_in": "r²SCAN", "starting_structure": "a measured one from the Crystallography Open Database"}, "values": {"net_doping_per_cm3": [1e+18, 1e+19, 1e+20, 1e+21], "seebeck_coefficient_microvolt_per_K": {"300 K": [623, 425, 233, 82], "600 K": [717, 519, 323, 146], "900 K": [773, 575, 378, 191]}, "seebeck_coefficient_with_scattering_by_density_of_states_microvolt_per_K": {"300 K": [572, 375, 188, 49], "600 K": [664, 466, 271, 103], "900 K": [719, 521, 325, 145]}, "conductivity_over_relaxation_time_1e18_per_ohm_m_s": {"300 K": [0.04, 0.4, 4.0, 38], "600 K": [0.039, 0.39, 3.9, 38], "900 K": [0.037, 0.37, 3.7, 36]}, "fermi_level_below_the_valence_band_top_eV": {"300 K": [-0.12, -0.06, 0.0, 0.12], "600 K": [-0.3, -0.18, -0.06, 0.1], "900 K": [-0.5, -0.32, -0.14, 0.07]}, "conductivity_mass_in_electron_masses": {"300 K": [0.7, 0.7, 0.7, 0.73], "600 K": [0.73, 0.73, 0.73, 0.75], "900 K": [0.75, 0.75, 0.75, 0.77]}, "seebeck_mass_in_electron_masses": {"300 K": [2.7, 2.7, 2.7, 2.9], "600 K": [2.8, 2.8, 2.8, 2.9], "900 K": [2.9, 2.9, 2.9, 3.0]}, "highest_power_factor_over_relaxation_time_1e10_W_per_m_K2_s": {"300 K": 28, "600 K": 80, "900 K": 130}, "doping_at_that_power_factor_per_cm3": {"300 K": 4e+20, "600 K": 1e+21, "900 K": 1e+21}, "seebeck_coefficient_at_that_power_factor_microvolt_per_K": {"300 K": 128, "600 K": 146, "900 K": 191}, "gap_of_these_bands_eV": 4.98}, "ground_state": {"method": "r²SCAN", "program": "dft", "energy_above_hull_meV_per_atom": 56, "magnetic_order": "none"}, "notes_on_the_results": {"notes": ["The bands are r²SCAN's, corrected by a fit to HSE06's own levels at 64 k-points. Near the edges the fit misses a point that is left out of it by about 1 meV, on average.", "The bands have a gap of 4.98 eV, against a gap of 3.89 eV in r²SCAN with spin–orbit coupling.", "Within 0.3 eV of their top, the valence bands have maxima at X (3 valleys). Valleys with a barrier of under 15 meV between them count as one.", "The highest power factor is sought among the dopings of 10¹⁷ to 10²¹ per cm³ that give the coefficient the carriers' own sign, and leave the Fermi level within 0.5 eV of the gap. At 600 and 900 K it is still rising at one of those limits.", "The remaining notes are on the crystal's structure and ground state.", "The crystal lies 56 meV per atom above another structure of this formula, a measured one (COD 2300296) in space group P2_1/c."], "on_the_method": {"known_error": "In our only tests with gaps over 1 eV in r²SCAN, on three oxides and TiCoSb, whose gaps reach 2.2 eV, it fell short of all 14 measured coefficients, typically by a third."}}, "run_times": {"this_property": ["r²SCAN+SOC single point with band energies, 5 runs (3 atoms, 7×7×7 k-mesh): from 6 s (bands at 56 k-points) to 8 s (bands at 118 k-points) on 4 vCPUs (AMD EPYC), summing to 33 s.", "Gaussian-process model of a hybrid's correction to the bands, 3 runs: 1 s each on 4 vCPUs (AMD EPYC), summing to 3 s.", "HSE06+SOC single point with band energies, 2 runs (3 atoms, 6×6×6 k-mesh, light settings): 11 s (bands at 28 k-points) and 15 s (bands at 20 k-points) on 16 vCPUs (AMD EPYC).", "BoltzTraP2, band interpolation and Boltzmann transport (3 atoms, 5 bands, 237 irreducible k-points): 10 s on 4 vCPUs (AMD EPYC).", "BoltzTraP2, band interpolation and search for valleys (3 atoms, 5 bands, 237 irreducible k-points): 6 s on 4 vCPUs (AMD EPYC).", "Together these used 10 vCPU-minutes."]}}